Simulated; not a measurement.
{"material": "V₃Si on 6H-SiC(0001)", "family": "contacts to silicon carbide", "design": {"semiconductor": "6H-SiC", "face": "(0001)", "contact": "V3Si"}, "name": "V₃Si on 6H-SiC(0001)", "semiconductor": "6H-SiC", "semiconductor_face": "(0001)", "contact": "V3Si", "contact_structure": "A15", "contact_space_group": "Pm-3n", "spin": "none, so any magnetic order is left out", "terminating_element": null, "segregated_element": null, "method": "Periodic cells of alternating semiconductor and contact, each with two interfaces and its own orientation of the contact, which takes the strain. The learned potential PET-MAD chose each cell's endings and arrangement. Our DFT code then relaxed all but the semiconductor's middle in r²SCAN (PAW, 480 eV). A barrier joins r²SCAN's Fermi level to the bulk's HSE06 band edges through the electrostatic potential in that middle, with spin–orbit coupling in the valence edge. It is the named face's, and the interface energy is the mean of that face's and the opposite one's. The interface energy is against the bulk semiconductor and the strained contact, whose strain energy is the learned potential's, at the chemical potentials given, which are in the middle of any range that is left free, and against the pure element for any added atoms. That with no reservoir has each cell at the potentials that favour it least, of those that the two crystals allow. A relaxation has settled once its forces are under 0.12 eV/Å and the next step promises under 0.03 eV, or once they are under 0.35 eV/Å and two steps have gained under 0.03 eV.", "check_against_measurements": {"summary": "This method failed its comparison with measurements on such contacts. Against 8 published barriers of cleanly laid or reacted contacts on bare 6H-SiC, it was 0.39 eV off (root mean square), and 0.18 eV too high on average. Seven more, on oxygen-covered 3C-SiC, were 0.71 eV too low. Over all 15, the difference between two contacts was 0.51 eV off, which is worse than the 0.41 eV of predicting none, and had the right sign in only 12 of 23 pairs that differ by 0.2 eV or more. Most compounds, and interface energies, are unchecked. The calculated gaps are 0.11 to 0.14 eV under the measured ones in Hara's thesis (Kyoto University). So these values are this method's, and aren't known to be a real contact's.", "properties": {}}, "notes": ["with one cell, the barrier is that of the arrangement found, and another search could give a different one", "on this polar face the barrier is rough, as the potential's slope in the semiconductor's middle is followed in a straight line to the face", "every interface is clean and at 0 K; the search lets the outer 3 to 4 Å of each crystal mix, which for a reactive metal can take up most or all of the contact, as that may be only 11 Å thick", "the search is short and can miss the lowest arrangement, and the barriers have no image lowering or band bending", "the k-mesh is shifted to leave out the zone's centre, so states at a band's very edge aren't sampled; a negative barrier means that the Fermi level lies in the band, and its size is rough", "VASP supplied the band edges' small steps from the k-mesh to the true extrema, and the spin–orbit shift", "the search could add or remove outer atoms, so the element that meets the contact needn't be the one that usually ends this face"], "electron_barrier_eV": 0.32, "hole_barrier_eV": 2.59, "hse06_band_gap_eV": 2.91, "interface_energy_J_per_m2": 2.15, "interface_energy_with_no_reservoir_J_per_m2": 2.24, "values_are": "means over the cells", "cells_without_a_result": 0, "barrier_standard_error_eV": 0.27, "barrier_standard_error_is": "from the 0.27 eV by which such a contact's cells usually scatter", "chemical_potentials_against_the_elements_eV": {"Si": -0.36, "C": -0.36, "V": -0.56}, "cells": [{"contact_face": "(111)", "contact_strains_percent": [-7.0, -7.0], "area_angstrom2": 32.8, "formula": "C32Si41V24", "electron_barrier_eV": 0.32, "hole_barrier_eV": 2.59, "interface_energy_J_per_m2": 2.15, "rough_electron_barrier_at_the_opposite_face_eV": 2.11, "k_mesh": [6, 6, 1], "largest_force_eV_per_angstrom": 0.086, "relaxation_settled": true, "thickest_mixed_layer_angstrom": 0.0, "contact_atoms": 33, "contact_atoms_over_3.6_angstrom_from_the_semiconductors": 24, "structure_from_the_learned_potential": {"lattice_angstrom": [[6.153, 0.0, 0.0], [-3.077, 5.329, 0.0], [-3.066, 0.02, 32.735]], "species": ["Si", "V", "V", "V", "Si", "V", "V", "V", "Si", "C", "C", "C", "C", "Si", "Si", "Si", "Si", "C", "C", "C", "C", "Si", "Si", "Si", "Si", "C", "C", "C", "C", "Si", "Si", "Si", "Si", "C", "C", "C", "C", "Si", "Si", "Si", "Si", "C", "C", "C", "C", "Si", "Si", "Si", "Si", "C", "C", "C", "C", "Si", "Si", "Si", "Si", "C", "C", "C", "C", "Si", "Si", "Si", "Si", "C", "C", "C", "C", "Si", "Si", "Si", "Si", "Si", "V", "V", "V", "Si", "V", "V", "V", "Si", "V", "V", "V", "Si", "V", "V", "V", "Si", "V", "V", "V", "Si", "V", "V", "V"], "cartesian_positions_angstrom": [[-1.544, 4.434, -14.608], [0.75, 4.929, -14.02], [-0.046, 0.841, -14.022], [3.894, 2.2, -14.02], [1.534, 2.658, -13.51], [1.913, 0.538, -12.381], [3.179, 4.051, -12.382], [-0.494, 3.386, -12.376], [4.61, 0.883, -12.116], [3.067, 3.565, -10.401], [-0.009, 3.537, -10.4], [1.554, 0.888, -10.402], [4.614, 0.887, -10.274], [-1.54, 4.439, -9.794], [0.034, 1.774, -9.769], [1.52, 4.408, -9.769], [3.058, 1.806, -9.77], [-1.539, 4.44, -7.875], [1.534, 4.433, -7.865], [0.006, 1.777, -7.866], [3.072, 1.782, -7.866], [3.076, 5.325, -7.248], [3.073, 0.001, -7.248], [-1.537, 2.665, -7.247], [1.538, 2.664, -7.231], [-0.002, -0.001, -5.346], [4.615, 2.664, -5.345], [3.075, 0.001, -5.345], [1.537, 2.664, -5.335], [1.537, 4.442, -4.723], [3.077, 1.776, -4.723], [-1.539, 4.441, -4.725], [-0.001, 1.775, -4.723], [1.538, 4.441, -2.831], [3.077, 1.776, -2.831], [-1.538, 4.441, -2.831], [0.0, 1.776, -2.831], [0.0, 3.553, -2.204], [1.538, 0.888, -2.204], [3.077, 3.553, -2.204], [4.615, 0.888, -2.204], [0.0, 3.553, -0.317], [1.538, 0.888, -0.317], [3.077, 3.553, -0.317], [4.615, 0.888, -0.317], [0.0, 0.0, 0.314], [4.615, 2.664, 0.314], [3.077, 0.0, 0.314], [1.538, 2.664, 0.314], [0.0, 0.0, 2.206], [4.615, 2.664, 2.206], [3.077, 0.0, 2.206], [1.538, 2.664, 2.206], [0.0, 3.553, 2.831], [1.538, 0.888, 2.831], [3.077, 3.553, 2.831], [4.615, 0.888, 2.831], [-0.014, 3.557, 4.724], [1.541, 0.89, 4.755], [3.083, 3.54, 4.725], [4.628, 0.902, 4.725], [1.539, 4.442, 5.279], [3.093, 1.769, 5.363], [-1.552, 4.436, 5.362], [0.004, 1.795, 5.363], [1.533, 4.438, 7.115], [-1.574, 4.426, 7.29], [3.1, 1.755, 7.29], [-0.0, 1.809, 7.291], [6.1, 0.02, 7.822], [-0.0, 5.275, 7.828], [1.579, 2.694, 7.829], [4.612, 2.663, 7.982], [1.548, 4.465, 9.708], [3.163, 1.306, 9.854], [0.373, 2.099, 9.862], [-1.989, 4.617, 9.855], [-1.54, 2.675, 11.179], [0.056, 4.504, 11.632], [5.409, 0.383, 11.641], [2.231, 3.136, 11.631], [1.542, 0.896, 12.041], [0.021, 2.64, 13.044], [3.809, 1.341, 13.044], [-2.287, 4.04, 13.044], [1.54, 4.449, 13.728], [2.281, 2.197, 14.426], [0.046, 0.888, 14.427], [-0.782, 4.936, 14.428], [-1.535, 2.674, 15.148], [3.034, 4.459, 15.883], [0.803, 3.153, 15.884], [3.864, 0.412, 15.886], [1.541, 0.898, 16.6], [-0.758, 3.986, 17.27], [3.096, 2.69, 17.271], [-0.787, 1.349, 17.273]]}, "structure_relaxed_in_r2scan": {"lattice_angstrom": [[6.153, 0.0, 0.0], [-3.077, 5.329, 0.0], [-3.07, 0.011, 32.754]], "species": ["Si", "V", "V", "V", "Si", "V", "V", "V", "Si", "C", "C", "C", "C", "Si", "Si", "Si", "Si", "C", "C", "C", "C", "Si", "Si", "Si", "Si", "C", "C", "C", "C", "Si", "Si", "Si", "Si", "C", "C", "C", "C", "Si", "Si", "Si", "Si", "C", "C", "C", "C", "Si", "Si", "Si", "Si", "C", "C", "C", "C", "Si", "Si", "Si", "Si", "C", "C", "C", "C", "Si", "Si", "Si", "Si", "C", "C", "C", "C", "Si", "Si", "Si", "Si", "Si", "V", "V", "V", "Si", "V", "V", "V", "Si", "V", "V", "V", "Si", "V", "V", "V", "Si", "V", "V", "V", "Si", "V", "V", "V"], "cartesian_positions_angstrom": [[-1.541, 4.434, -14.644], [0.759, 4.924, -14.016], [-0.04, 0.855, -14.017], [3.885, 2.197, -14.018], [1.535, 2.659, -13.561], [1.913, 0.568, -12.384], [3.159, 4.031, -12.386], [-0.464, 3.376, -12.385], [4.611, 0.884, -12.115], [3.066, 3.571, -10.392], [-0.016, 3.532, -10.393], [1.559, 0.883, -10.393], [4.613, 0.885, -10.279], [-1.54, 4.438, -9.786], [0.03, 1.771, -9.768], [1.518, 4.412, -9.767], [3.061, 1.804, -9.767], [-1.54, 4.439, -7.869], [1.532, 4.432, -7.864], [0.007, 1.775, -7.864], [3.071, 1.783, -7.864], [3.075, 5.324, -7.249], [3.073, 0.001, -7.249], [-1.537, 2.664, -7.249], [1.537, 2.663, -7.232], [-0.002, -0.001, -5.344], [4.616, 2.663, -5.344], [3.076, 0.001, -5.344], [1.538, 2.664, -5.335], [1.537, 4.441, -4.726], [3.077, 1.776, -4.726], [-1.539, 4.44, -4.729], [-0.001, 1.775, -4.726], [1.538, 4.441, -2.831], [3.077, 1.776, -2.831], [-1.538, 4.441, -2.831], [0.0, 1.776, -2.831], [0.0, 3.553, -2.204], [1.538, 0.888, -2.204], [3.077, 3.553, -2.204], [4.615, 0.888, -2.204], [0.0, 3.553, -0.317], [1.538, 0.888, -0.317], [3.077, 3.553, -0.317], [4.615, 0.888, -0.317], [0.0, 0.0, 0.314], [4.615, 2.664, 0.314], [3.077, 0.0, 0.314], [1.538, 2.664, 0.314], [0.0, 0.0, 2.206], [4.615, 2.664, 2.206], [3.077, 0.0, 2.206], [1.538, 2.664, 2.206], [0.0, 3.553, 2.831], [1.538, 0.888, 2.831], [3.077, 3.553, 2.831], [4.615, 0.888, 2.831], [-0.012, 3.556, 4.721], [1.538, 0.89, 4.748], [3.081, 3.543, 4.721], [4.622, 0.898, 4.721], [1.538, 4.442, 5.292], [3.087, 1.77, 5.364], [-1.551, 4.437, 5.363], [0.001, 1.791, 5.363], [1.537, 4.444, 7.133], [-1.567, 4.432, 7.274], [3.1, 1.761, 7.274], [0.003, 1.81, 7.273], [6.112, 0.033, 7.847], [-0.006, 5.284, 7.851], [1.583, 2.687, 7.849], [4.615, 2.667, 7.955], [1.54, 4.446, 9.708], [3.158, 1.322, 9.847], [0.361, 2.076, 9.851], [-1.98, 4.61, 9.85], [-1.538, 2.671, 11.164], [0.049, 4.488, 11.616], [5.398, 0.389, 11.62], [2.25, 3.137, 11.619], [1.541, 0.896, 12.103], [0.02, 2.651, 13.03], [3.819, 1.333, 13.033], [-2.294, 4.033, 13.032], [1.541, 4.45, 13.727], [2.272, 2.21, 14.431], [0.046, 0.873, 14.435], [-0.768, 4.934, 14.432], [-1.535, 2.672, 15.141], [3.044, 4.456, 15.891], [0.794, 3.134, 15.893], [3.854, 0.425, 15.892], [1.542, 0.893, 16.601], [-0.752, 3.99, 17.277], [3.086, 2.687, 17.278], [-0.783, 1.331, 17.277]]}}], "notes_on_the_results": {"notes": ["the search could add or remove atoms at the chemical potentials given, as if from a reservoir, and the interface energy includes what that gained; had the two crystals been their only source, with pure elements left over, the same cells would give 2.24 J/m², or less if those elements reacted in turn"]}, "run_times": ["structure search with the learned potential PET-MAD (97 atoms): 481 s on 16 vCPUs (Intel Xeon).", "r²SCAN relaxation in our DFT code (97 atoms): 156 s on 16 vCPUs (AMD EPYC).", "r²SCAN single point in our DFT code (97 atoms): 365 s on 16 vCPUs (AMD EPYC)."]}